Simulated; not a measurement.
{"formula": "Ce4ThO10", "space_group": "I4/m", "property": "spin–orbit splittings at the band edges", "method": {"name": "r²SCAN with spin–orbit coupling", "program": "dft", "known_error": "In our tests on 11 semiconductors with no atom heavier than tellurium, r²SCAN's split-off energies were typically 5% under the measured ones (in Carrier and Wei, arXiv:cond-mat/0403409), while its gaps are usually too narrow, and its spin splittings have had only one test against measurement (Sakano et al., arXiv:1205.3005)."}, "notes": ["The bands, and so the gap, were made self-consistent with spin–orbit coupling, with no atom moved.", "The crystal has an inversion, which with time reversal keeps every level twofold, so no band's spins are split.", "Coordinates of k are in the reciprocal axes of the conventional cell.", "The remaining notes are on the crystal's structure and ground state.", "The gap in r²SCAN is typically 20 to 30% too narrow, by our tests.", "With spin–orbit coupling a gap in r²SCAN is usually too narrow, so it needn't be nearer the real one than the gap without."], "structure": {"cell": {"a": 8.652, "c": 5.472}, "sites": [["Ce", "8h", 0.1987, 0.4005, 0], ["Th", "2a", 0, 0, 0], ["O", "4d", 0, 0.5, 0.25], ["O", "16i", 0.1004, 0.2027, 0.2527]], "relaxed_in": "r²SCAN", "starting_structure": "a calculated one from the Alexandria database"}, "values": {"r²SCAN_gap_without_the_coupling_eV": 2.19, "r²SCAN_gap_with_the_coupling_eV": 2.07, "valence_top_at": "near k = (0.25, 0.17, 0.48)", "conduction_bottom_at": "zone-boundary point k = (0.5, 0.5, 0)", "valence_spin_splitting_meV": 0, "valence_spin_splitting_coefficient_α_eV_Å": 0, "conduction_spin_splitting_meV": 0, "conduction_spin_splitting_coefficient_α_eV_Å": 0}, "ground_state": {"method": "r²SCAN", "program": "dft", "energy_above_hull_meV_per_atom": 5, "magnetic_order": "none"}, "notes_on_the_results": {"notes": ["Without the coupling, neither edge is a threefold level that lies clear of the other bands, so no split-off energy is given."]}, "run_times": {"this_property": ["r²SCAN+SOC single point with band energies (15 atoms, 45 k-points, with a search for the band edges over many further k-points): 43 s on 16 vCPUs (Intel Xeon)."]}}